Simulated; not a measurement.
{"formula": "FeTi2O2(PO4)2", "space_group": "P2_1/c", "property": "vacancy", "of": {"defect": "P vacancy", "charge": 0}, "method": {"name": "r²SCAN+U (U = 2.5 eV on Fe and 1.4 eV on Ti) supercell, relaxed in a fixed cell", "program": "dft", "known_error": ""}, "notes": ["Only the neutral defect was calculated, though in a crystal with a gap a charged one may cost less.", "The remaining notes are on the crystal's structure and ground state.", "In our tests on oxides, the gap in r²SCAN with a U missed measured ones by 0.5 eV on average, and was about as often too wide as too narrow.", "r²SCAN+U can choose the wrong magnetic order, or give one to a crystal that really has none."], "caution": "The crystal's structure or ground state is in some doubt; see the notes after the results.", "structure": {"cell": {"a": 7.379, "b": 7.393, "c": 7.354, "beta": 119.22}, "sites": [["Fe", "2a", 0, 0, 0], ["Ti", "4e", 0.2668, 0.2239, 0.7911], ["P", "4e", 0.2475, 0.623, 0.9981], ["O", "4e", 0.0583, 0.7495, 0.9068], ["O", "4e", 0.2277, 0.0036, 0.3226], ["O", "4e", 0.2348, 0.1629, 1.0031], ["O", "4e", 0.2562, 0.5106, 0.1769], ["O", "4e", 0.441, 0.7409, 0.0778]], "relaxed_in": "r²SCAN+U (U = 2.5 eV on Fe and 1.4 eV on Ti)", "starting_structure": "a calculated one from the Materials Project"}, "values": {"formation_energy_with_its_atom_put_in_its_element_eV": null, "element_as": null, "change_of_net_moment_muB": null}, "ground_state": {"method": "r²SCAN+U", "program": "dft", "energy_above_hull_meV_per_atom": 0, "magnetic_order": "ferromagnetic", "kind_of_order_is_decided_in_this_method": false}, "notes_on_the_results": {"notes": ["Its energy isn't settled. It changes how the orbitals are filled over 5.0 Å away, so the supercell has left the crystal's state. In a supercell of 90 atoms that repeats every 10.4 Å, the calculation gave 9.80 eV for the vacancy, against black P (space group Cmce; measured enthalpies usually start from red P or else from white P, which lies higher). The cell's net moment changed by +5.00 μB. A lone vacancy's energy in this crystal may be very different, so nothing here counts as a value. A learned potential (PET-OMat) gave DFT its first guess. Ten further starting structures for DFT had a new bond or two between the vacancy's anions, or one anion moved into the empty site. Those gave no clearly lower form.", "The remaining notes are on the crystal's structure and ground state.", "The magnetic order is undecided, since the lowest states are too close to rank with confidence."]}, "run_times": {"this_property": ["The learned potential PET-OMat, relaxations of a supercell with a vacancy (89 atoms, 1 defect position): 2.7 min on 16 vCPUs (AMD EPYC).", "r²SCAN+U relaxation in a fixed cell, 14 runs (8 k-points, spin-polarised): from 3.6 min (89 atoms, 9 steps) to 35 min (89 atoms, 39 steps) on 16 vCPUs, summing to 3.0 h.", "r²SCAN+U single point, 4 runs (spin-polarised): from 21 s (30 atoms, 24 k-points) to 10 min (89 atoms, 8 k-points) on 16 vCPUs (Intel Xeon), summing to 15 min.", "Together these used 53 vCPU-hours.", "Its runs, timed or not, include those on the perfect crystal, but not any shared ones behind its element's energy."]}}